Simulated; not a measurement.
{"formula": "CuS", "space_group": "P6_3/mmc", "property": "the phonon spectrum, its stability, and the vibrational entropy and zero-point energy", "method": {"name": "harmonic phonons, starting from the crystal as relaxed in r²SCAN", "program": "dft", "settings": {"functional": "r2SCAN"}, "run_in": "r²SCAN", "by_quantity": ["highest phonon at Γ without LO–TO splitting: r²SCAN, harmonic"], "in_general": "Force constants come from frozen waves, after relaxing the crystal again if the functional is another, and the LO–TO splitting from Born charges. Anharmonicity is left out, so a structure that heat keeps stable can have imaginary modes. Soft modes depend strongly on the cell, and therefore on the functional. Nine in ten simple crystals' entropies lie within 6% of measured ones (76 tests; CRC Handbook; Robie and Hemingway, 1995). The DFT code gives the forces and Born charges. Our own scripts find the force constants and frequencies at the calculated wavevectors. phonopy interpolates between them, and the scripts sum over its modes."}, "notes": ["Dispersion: every mode's frequency in cm⁻¹ along three lines from Γ, in the reciprocal axes of the conventional cell, up to the wave that doubles the primitive cell. A point with * is interpolated. On a superlattice under 10 Å across, a low mode with * can be off by half or more, as one was in HfVGe."], "caution": "Some of these results are doubtful; see the notes after them.", "values": {"has_no_imaginary_phonon_by_r²SCAN": null, "lowest_optical_phonon_at_Γ_(negative_if_imaginary)_by_r²SCAN_in_cm⁻¹": -8, "highest_phonon_at_Γ_without_the_LO_shift_by_r²SCAN_in_cm⁻¹": 451, "lowest_phonon_among_the_waves_that_double_the_cell_(negative_if_imaginary)_by_r²SCAN_in_cm⁻¹": 2, "most_imaginary_phonon_(negative_or_0_if_there_is_none)_by_r²SCAN_in_cm⁻¹": null, "top_of_the_phonon_spectrum_by_r²SCAN_in_cm⁻¹": 451, "mean_phonon_frequency_by_r²SCAN_in_cm⁻¹": null, "ratio_of_the_lowest_phonon_gap's_upper_edge_to_its_lower_(1_if_there_is_no_gap)_by_r²SCAN": null, "zero-point_energy_by_r²SCAN_in_meV_per_atom": null, "vibrational_entropy_at_298_K_by_r²SCAN_in_J/(K·mol_of_atoms)": null, "harmonic_heat_capacity_at_298_K_by_r²SCAN_in_J/(K·mol_of_atoms)": null}, "structure": {"cell": {"a": 3.771, "c": 16.34}, "sites": [["Cu", "2c", "1/3", "2/3", 0.25], ["Cu", "4f", "1/3", "2/3", 0.6071], ["S", "2d", "1/3", "2/3", 0.75], ["S", "4e", 0, 0, 0.0643]], "relaxed_in": "r²SCAN", "starting_structure": "a measured one from the Crystallography Open Database"}, "notes_on_the_results": {"notes": ["Harmonic phonons with r²SCAN, by frozen waves at 4 distinct wavevectors, interpolated by phonopy from a superlattice that is at least 7 Å across. The softest waves were calculated again with more k-points. One more wave was calculated, where the interpolation was imaginary. The electrons are smeared by 0.15 eV, which weakens any anomaly that comes from the Fermi surface.", "Stability: not settled. The lowest mode is 8i cm⁻¹ at Γ. That is within the calculation's noise of zero. It has 68% of its kinetic energy on Cu and 32% on S, and moves the atoms mostly perpendicular to c.", "At Γ the optical modes are at 8i (×2), 10 (×2), 27 (×2), 32, 33, 64 (×2), 66 (×2), 107, 114, 148, 199, 214, 239 (×2), 239 (×2), 262 (×2), 262 (×2), 268, 280, 356 (×2), 357 (×2), 448 and 451 cm⁻¹. No mode elsewhere is higher.", "On the zone's boundary, where a wave doubles the cell, the lowest mode at each point is 2 cm⁻¹ at A, 48 cm⁻¹ at M and 48 cm⁻¹ at L.", "The following don't count as values, since they need every mode to be real, which is in doubt. With every imaginary mode taken as a real one of the same size, the sums over the zone give a mean frequency of 201 cm⁻¹, a zero-point energy of 37.4 meV per atom, and at 298 K an entropy of 32.6 and a heat capacity of 22.6 J/(K·mol of atoms). The lowest gap in the spectrum runs from 214 to 239 cm⁻¹.", "Along (ζ, 0, 0), ζ = 0: 8i (×2), 0 (×3), 10 (×2), 27 (×2), 32, 33, 64 (×2), 66 (×2), 107, 114, 148, 199, 214, 239 (×2), 239 (×2), 262 (×2), 262 (×2), 268, 280, 356 (×2), 357 (×2), 448, 451; ζ = 1/4*: 36, 37, 38, 42, 53, 55, 59, 78, 79, 88, 97, 105, 112, 119, 125, 140, 145, 148, 197, 206, 248, 248, 258, 260, 267, 269, 269, 271, 293, 294, 359, 360, 368, 368, 443, 444; ζ = 1/2: 48, 48, 50, 52, 73, 78, 79, 86, 87, 99, 109, 114, 130, 137, 145, 146, 201, 202, 209 (×2), 257, 257, 263, 263, 275, 276, 284, 285, 322, 326, 358, 361, 379, 379, 438, 438.", "Along (ζ, ζ, 0), ζ = 0: as above; ζ = 1/3*: 49 (×2), 89 (×2), 97, 100, 102, 104, 107 (×2), 114 (×2), 136 (×2), 142, 142, 200 (×2), 211 (×2), 261 (×2), 271 (×2), 273 (×2), 305 (×2), 306 (×2), 346 (×2), 389, 392, 436, 437; ζ = 1/2: 48, 48, 50, 52, 73, 78, 79, 86, 87, 99, 109, 114, 130, 137, 145, 146, 201, 202, 209 (×2), 257, 257, 263, 263, 275, 276, 284, 285, 322, 326, 358, 361, 379, 379, 438, 438.", "Along (0, 0, ζ), ζ = 0: as above; ζ = 1/4: 8i (×2), 6 (×2), 11 (×2), 25 (×2), 27, 32, 37, 64 (×2), 65 (×2), 89, 127, 145, 201, 211, 239 (×2), 239 (×2), 262 (×2), 262 (×2), 270, 279, 356 (×2), 357 (×2), 449, 450; ζ = 1/2: 2 (×4), 19 (×4), 31 (×2), 64 (×2), 65 (×4), 139 (×2), 206 (×2), 239 (×4), 262 (×4), 275 (×2), 357 (×4), 449 (×2)."], "on_the_method": {"caveats": ["Harmonic phonons with r²SCAN, by frozen waves at 4 distinct wavevectors, interpolated by phonopy from a superlattice that is at least 7 Å across. The softest waves were calculated again with more k-points. One more wave was calculated, where the interpolation was imaginary.", "Stability: not settled.", "The following don't count as values, since they need every mode to be real, which is in doubt. With every imaginary mode taken as a real one of the same size, the sums over the zone give a mean frequency of 201 cm⁻¹, a zero-point energy of 37.4 meV per atom, and at 298 K an entropy of 32.6 and a heat capacity of 22.6 J/(K·mol of atoms)."]}}, "run_times": {"this_calculation": ["r²SCAN single point, 2 runs (12 atoms): 14 s (676 k-points) and 24 s (768 k-points) on 4 vCPUs (AMD EPYC).", "r²SCAN single point, 41 runs: from 19 s (12 atoms, 2,400 k-points) to 30 min (24 atoms, 1,200 k-points) on 16 vCPUs, summing to 3.6 h.", "phonopy, phonon spectrum and thermal properties from given force constants (12 atoms): 1 s on 4 vCPUs (Intel Xeon).", "phonopy, phonon dispersion from given force constants (12 atoms): 1 s on 4 vCPUs (Intel Xeon).", "Together these used 57 vCPU-hours."]}}